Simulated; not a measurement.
{"title": "Selective deposition: MoO₂Cl₂ [dichlorodioxomolybdenum] on a layer of the inhibitor SiMe₂(NMe₂)₂ [bis(dimethylamino)dimethylsilane] on amorphous HfO₂ with 6.7 OH per nm²", "layer": {"each_molecule_binds_by": "SiMe₂(NMe₂)₂ + H* → SiC₄H₁₂N* + C₂H₇N", "molecules_in_the_full_cell": 2, "molecules_per_nm2": 1.7, "note": "The layer is taken as given here, whether or not it would form and last at a process's temperature."}, "notation": "A star marks what is bound to the surface, and an inhibitor's group is written as its formula in square brackets.", "series": [{"series": "Selective deposition: MoO₂Cl₂ [dichlorodioxomolybdenum] on a layer of SiMe₂(NMe₂)₂ [bis(dimethylamino)dimethylsilane] on each surface", "what_changes": "the surface"}, {"series": "Selective deposition: each precursor on a layer of SiMe₂(NMe₂)₂ [bis(dimethylamino)dimethylsilane] on amorphous HfO₂ with 6.7 OH per nm²", "what_changes": "the precursor"}, {"series": "Selective deposition: MoO₂Cl₂ [dichlorodioxomolybdenum] on a layer of each inhibitor on amorphous HfO₂ with 6.7 OH per nm²", "what_changes": "the inhibitor"}], "method": {"slab": "The slab was cut from a glass that the learned potential PET-MAD-S 1.6 quenched from the melt, and that r²SCAN+rVV10 relaxed to zero stress. Its lower part is held, and carries three split water molecules. That potential placed the water, and annealed the slab, and r²SCAN+rVV10 then chose among several forms. Learned potentials proposed the layer's packing. For this record DFT relaxed all but the 49 held atoms of the slab's 139 (Hf₂₈Si₂C₈H₃₆N₂O₆₃), in a periodic cell of 11.05 by 10.82 Å at 92° (1.19 nm²) that is 30 Å high. Those atoms and that height are the full layer's.", "dft": "Plane-wave PAW DFT, with a cutoff of 540 eV (around which the plane waves fade out), the Γ point alone, Gaussian smearing of 0.01 eV and a dipole correction. Each gas is one molecule in a box, at the same cutoff. Structures were converged on r²SCAN+rVV10's own forces, to 0.05 eV/Å, or at worst 0.1, unless a doubt says otherwise, by our optimiser, in which a learned potential only chooses the next point. Each energy is then a single point with a search for lower electronic states, magnetic ones included. The values in HSE06-D3(BJ), optB88-vdW and rev-vdW-DF2 are such single points on r²SCAN+rVV10's structures, and not those methods' own minima or saddles.", "search": "The structures were proposed by the potential PET-MAD (PET-MAD-S 1.6, learned from r²SCAN without spin), with D3(BJ) added. For binding, the whole precursor was dropped on the layer from up to 32 starts, and the lowest were briefly annealed with the layer. A reaction's own start counts as bound too, unless the potential's way in to it has a hump that would hinder it. A lower start behind such a hump is noted, or listed as a reaction if it binds by over 1.8 eV. Each search's energies count from the lowest, in DFT, of a few forms of the layer alone, among them any lower one that it had itself made. These reactions were searched, unless a note says otherwise: the sort that is fastest on the clean face and up to two others, at the roomiest places that the layer leaves, and the likeliest of a few sorts of attack on the inhibitor. For each, the precursor was lowered into the layer from up to 32 starts, held with its bonds half made, and annealed. The lowest structures were climbed to saddles, or scanned along those bonds. Where the top was low, the precursor was also drawn back out by stages, to look for a higher point on its way in. DFT then converged the best path's top and its products, but didn't follow the path between them. A saddle has a negative curvature in DFT along the reacting bonds, and may have soft unstable motions besides. Where none was reached, the top is a structure that springs held, without the springs' energy, which can lie above or below the true saddle. Where the way in has a top too, the values are for the one whose free energy at 500 K is estimated to be higher, and each rate takes whichever is higher by its own method and temperature. A second learned potential also annealed some of the best structures, and its structure is used where DFT found that clearly lower. A lower pose or path, or another reaction altogether, may exist.", "warnings": "The optimiser's points go through the program's interface for dynamics, which can warn of a trajectory's energy whenever the search jumps to an unrelated structure. A real change of electronic state at a given structure shows against its single point, and is then listed as a doubt.", "states": "All of these are r²SCAN+rVV10's, unless a key names another method. An atom's number is its place in the cell, and a bonded neighbour is any atom within about 1.3 times the sum of the covalent radii, which at a saddle can be a mere contact. Energies count from the surface before the step, with any arriving gas far away. A slab's gap and edges are those of the whole thin slab at its k-points, surface states and underside included, so they aren't the material's own. The dipole is the whole cell's, and is positive where its positive end is on top. The room above a site is the mean distance to the inhibitors' nearest heavy atom from points 1.5, 3 and 4.5 Å above it, each counted up to 6 Å. Positions are those of the precursor and the atoms that hold it, with the vacuum along +z.", "rates": "Rates are by transition-state theory, from each named method's energies on r²SCAN+rVV10's structures, with a value for each temperature. The spread is the range of the methods' logarithms. rev-vdW-DF2 and optB88-vdW are close kin, so their agreement shows little. Gases are ideal, with their translation, rigid rotation, symmetry number and spin. Vibrations from the clean face are r²SCAN+rVV10's harmonic ones for the same sort of state without the inhibitor, so they leave out any entropy that crowding takes. Estimated vibrations come from a rule of ours, which turns a gas's rigid motions into soft vibrations and is fitted to calculated ones, so their prefactors are only typical ones. On 919 calculated states, most of them outside that fit, it misses the free energy's thermal part by 12% on average (about 13-fold in a rate at 280 °C), and by far more with bulky ligands, so it's shifted to match a like calculated state where there is one. Every site is taken to cover 0.2 nm², to match the calculated one, to ignore its neighbours and to trap each molecule that strikes it while it's empty. Desorption follows from that by detailed balance. “At once” marks a constant over kT/h, about 10¹³ s⁻¹, where this theory fails and no spread is given. A reaction's rate is how fast an unreacted site is converted for good, if that were its only reaction. A product can fall back until its by-product leaves, or until a further step uses it up, which is assumed to take a second. Only the time that a site spends unreacted is counted, so a rate can exceed that step's. The rate includes the wait for a molecule, so it can't exceed the collisions, and methods that all reach that limit may still differ on the barrier. Tunnelling, other conformers and a weakly bound molecule's free gliding are left out, so the spread isn't the whole error. These are single steps on an ideal face, and not rates of growth."}, "known_errors": ["This method's transition states missed our check against measurements: r²SCAN+rVV10 put 18 of 19, mostly of small molecules on silicon and metals, lower against the gas than experiments do, and was off by 0.38 eV on average (76% of their mean size, or 3.7 decades in a rate at 250 °C), and rev-vdW-DF2 by 0.30 eV (59%). A second check judged r²SCAN+rVV10's mean errors by pass marks that we fixed beforehand. Its measurements are mostly of small molecules, and its desorptions mostly of weakly bound ones, near 200 K. The 55 free-energy barriers to desorption from metals were 22% off, mostly too high, which passes, but is no better than guessing one value for all (rev-vdW-DF2 was 30% off, mostly too low, and misses). Without Au and Ag r²SCAN+rVV10's error is 32%, which would miss. The 31 on bare oxides and graphite were 18% off, which passes (rev-vdW-DF2 was 29% off, and misses). The 20 prefactors of desorption were 1.5 decades off, mostly too high, which only just passes, but is no better than guessing one value for all. The 16 free-energy barriers to a first reaction on metals were 26% off, mostly too low, which misses (rev-vdW-DF2 was 26% off, mostly too low, and misses). The 14 free-energy barriers to a layer's decomposition on metals were 51% off, mostly too high, which misses, and is no better than guessing one value for all (rev-vdW-DF2 was 50% off, and misses). The worst was four times too high, in a perfect layer that left its fragments no free site, and 3 more layers gave no value. The 10 chances that a precursor reacts at a collision were 4.2 decades off, too high in 8, which misses, and is no better than guessing one value for all (rev-vdW-DF2 was 4.0 decades off, too high in 8, and misses). About half of those references are our estimates from the dose that saturates a face, whereas the calculation is for its best site. The 12 chances that H₂ or CH₄ reacts at a collision with a metal were 1.6 decades off, too high in 12, which passes (rev-vdW-DF2 was 1.0 decades off, too high in 10, and passes). The 43 full layers' densities were 27% off, which misses. On metals the outcome was right for 42 of 43 molecules that react on heating, and 18 of 27 that leave whole, which misses. Another 5 of its slowest cases hadn't ended. No rate was checked for a precursor of Mo, Ru or Hf, on a native oxide, or for any precursor on a layer.", "The layer is one packing in a small periodic cell, on an ideal slab, and a missing molecule repeats in every cell. A real layer has a range of gaps, and boundaries and dirt, and can spread aside to make room. A co-reactant can also change it, as by hydrolysing a silane's remaining ligands. So these numbers don't say whether a real film grows. No barrier in a layer has been checked against a measurement.", "Forty cases on layers were searched again, from another seed and with twice the effort. In r²SCAN+rVV10, 76 bound states moved by 0.06 eV on average (5% of the binding), and three were lower by 0.2 to 0.9 eV. 126 reactions' tops moved by 0.15 eV (13% of their mean distance from the gas's level): 12 were lower by 0.2 to 1.3 eV, and 14 higher by 0.2 to 1.0. So the fastest rate at 250 °C moved over a hundredfold on 17 of 75 faces. Both searches share their potentials and their rules for sites, and can miss the same path.", "Outside the rates, energies are electronic ones, extrapolated to no smearing, with no zero-point, thermal or entropy terms and no spin–orbit coupling. They hold for this slab and coverage, and the slab's size wasn't varied for this case.", "These are calculated steps on ideal slabs, and no forecast of whether or where a film grows, even where the methods agree. A rule that we built on such steps called 22 of 50 published cases of selective deposition rightly (44%), where always saying “no selectivity” gets 25."], "doubts": ["This is one patch of 1.2 nm² of one glass, whose sites differ from each other and from other patches'."], "on_the_full_layer": {"doubts": ["Some of these results are doubtful; see the notes after them."], "the_layer_alone": {"room_above_the_roomiest_site_Å": 3.7, "gap_eV": {"r²SCAN+rVV10": 4.33, "HSE06-D3(BJ)": 5.31}, "band_edges_from_the_vacuum_eV": {"r²SCAN+rVV10": {"highest_filled": -5.4, "lowest_empty": -1.07}, "HSE06-D3(BJ)": {"highest_filled": -6.08, "lowest_empty": -0.78}}, "dipole_e_Å": 0.68}, "binding": {"value": {"quantity": "adsorption energy of the whole precursor, which is negative where it binds", "eV": {"r²SCAN+rVV10": -1.68, "HSE06-D3(BJ)": -1.73, "optB88-vdW": -1.65, "rev-vdW-DF2": -1.36}, "agreement": "The slab's 4 methods with dispersion agree on the sign, and span 0.37 eV, or 22% of r²SCAN+rVV10's value."}, "held_by": "bonding of its Mo to the face's O, bonding of its O to the face's Hf and bonding of its Cl to the face's Hf", "shortest_distances_Å": {"its Mo to the face's O": 2.05, "its O to the face's Hf": 2.22}, "height_of_its_Mo_above_the_undisturbed_layer's_highest_heavy_atom_Å": -3.1, "bader_charge_of_the_bound_molecule_e": -0.25, "changes_among_the_surface's_own_bonds": "Hf55–O96 parted"}, "reactions": [{"sort": "exchange of its Cl with the face's O–H", "equation": "O–H* + MoO₂Cl₂ → O–MoO₂Cl* + HCl"}, {"sort": "scission of its Mo–Cl bond", "equation": "MoO₂Cl₂ → MoO₂Cl* + Cl*"}, {"sort": "an attack across the Si–O bond that anchors the inhibitor", "equation": "O–[C₄H₁₂NSi]* + MoO₂Cl₂ → O–MoOCl₂(O[C₄H₁₂NSi])*", "outcome": "DFT converged a saddle. On the way in between the inhibitors, the potential found no hump that lay above both its own top of the reaction and a level 1.1 eV under the gas.", "doubts": ["Some of these results are doubtful; see the notes after them."], "values": [{"quantity": "energy of the saddle, from the layer and the gas apart", "eV": {"r²SCAN+rVV10": 0.78, "HSE06-D3(BJ)": 0.78, "optB88-vdW": 0.72, "rev-vdW-DF2": 0.93}, "agreement": "The slab's 4 methods with dispersion agree on the sign, and span 0.21 eV, or 27% of r²SCAN+rVV10's value."}, {"quantity": "barrier, from the bound precursor to the saddle", "eV": {"r²SCAN+rVV10": 2.46, "HSE06-D3(BJ)": 2.51, "optB88-vdW": 2.37, "rev-vdW-DF2": 2.29}, "agreement": "The slab's 4 methods with dispersion span 0.22 eV, or 9% of r²SCAN+rVV10's value."}, {"quantity": "reaction energy with all the products on the surface, from the layer and the gas apart", "eV": {"r²SCAN+rVV10": -1.13, "HSE06-D3(BJ)": -1.2, "optB88-vdW": -1.14, "rev-vdW-DF2": -0.86}, "agreement": "The slab's 4 methods with dispersion agree on the sign, and span 0.34 eV, or 30% of r²SCAN+rVV10's value."}], "states": [{"state": "the reaction's top", "energy_eV": 0.78, "lengths_Å": {"Si104–O141": 1.83, "Mo140–O102": 1.95, "Si104–O102": 2.06}, "height_of_its_Mo_above_the_undisturbed_layer's_highest_heavy_atom_Å": -0.5, "bonded_neighbours_Å": {"O102": "Mo140 1.95, Si104 2.06, Hf55 2.27", "Si104": "N114 1.76, O141 1.83, O102 2.06, C109 1.88, C105 1.89", "Mo140": "O142 1.67, O141 1.79, O102 1.95, Cl143 2.29, Cl144 2.38", "O141": "Mo140 1.79, Si104 1.83"}, "bader_charges_e": {"O102": -1.29, "Si104": 3.07, "Mo140": 2.58, "O141": -1.14}, "gap_eV": {"r²SCAN+rVV10": 0.85, "HSE06-D3(BJ)": 1.76}, "dipole_e_Å": 0.27}, {"state": "the products on the surface", "energy_eV": -1.13, "lengths_Å": {"Si104–O141": 1.66, "Mo140–O102": 1.79, "Si104–O102": 3.58}, "height_of_its_Mo_above_the_undisturbed_layer's_highest_heavy_atom_Å": -0.9, "bonded_neighbours_Å": {"O102": "Mo140 1.79, Hf55 2.19", "Si104": "O141 1.66, N114 1.74, C109 1.85, C105 1.85", "Mo140": "O142 1.67, O102 1.79, O141 1.85, Cl143 2.33, Cl144 2.49", "O141": "Si104 1.66, Mo140 1.85"}, "bader_charges_e": {"O102": -1.05, "Si104": 3.1, "Mo140": 2.62, "O141": -1.32}, "gap_eV": {"r²SCAN+rVV10": 1.6, "HSE06-D3(BJ)": 2.59}, "dipole_e_Å": 0.25}], "notes_on_the_results": {"doubts": ["Its saddle wasn't followed down to the reactants and the products."]}}], "not_searched": ["The clean face's reaction O–H* + MoO₂Cl₂ → O–MoOCl₂(OH)* wasn't searched here."], "rates": {"celsius": [250, 400, 550], "gas_pressure_Pa": 10, "log10_collisions_with_a_site_per_second": [4.2, 4.2, 4.1], "the_whole_molecule": {"vibrations": "estimated", "entropy_of_adsorption_J_per_mol_K_at_400_C_and_1_bar": -209, "desorption": {"log10_prefactor_per_second_at_400_C": 18.8, "arrhenius_activation_energy_eV_at_400_C": {"r²SCAN+rVV10": 1.68, "rev-vdW-DF2": 1.35, "optB88-vdW": 1.64, "HSE06-D3(BJ)": 1.72}, "log10_rate_constant_per_second": {"r²SCAN+rVV10": [2.7, 6.3, 8.6], "rev-vdW-DF2": [5.8, 8.7, 10.6], "optB88-vdW": [3.0, 6.6, 8.8], "HSE06-D3(BJ)": [2.2, 6.0, 8.3], "spread": [3.6, 2.7, 2.3]}}, "log10_share_of_sites_taken_if_it_did_not_react": {"r²SCAN+rVV10": [0.0, -2.1, -4.5], "rev-vdW-DF2": [-1.6, -4.6, -6.4], "optB88-vdW": [0.0, -2.4, -4.7], "HSE06-D3(BJ)": [0.0, -1.8, -4.2], "spread": [1.6, 2.8, 2.2]}}, "reactions": [{"equation": "O–H* + MoO₂Cl₂ → O–MoO₂Cl* + HCl"}, {"equation": "MoO₂Cl₂ → MoO₂Cl* + Cl*"}, {"equation": "O–[C₄H₁₂NSi]* + MoO₂Cl₂ → O–MoOCl₂(O[C₄H₁₂NSi])*, where the inhibitor's group is in square brackets", "note": "By r²SCAN+rVV10 at 550 °C its product mostly falls back, so its rate rests on the assumed further step, and would be higher if that is quicker.", "vibrations": "estimated", "over_its_transition_state_from_the_bound_molecule": {"log10_prefactor_per_second_at_400_C": 13.2, "log10_rate_constant_per_second": {"r²SCAN+rVV10": [-11.0, -5.6, -2.2], "rev-vdW-DF2": [-9.4, -4.3, -1.1], "optB88-vdW": [-10.2, -5.0, -1.6], "HSE06-D3(BJ)": [-11.5, -6.0, -2.5], "spread": [2.1, 1.7, 1.4]}}, "log10_rate_per_site_per_second_if_it_were_the_only_reaction": {"r²SCAN+rVV10": [-11.1, -7.8, -7.3], "rev-vdW-DF2": [-11.0, -8.9, -8.9], "optB88-vdW": [-10.2, -7.4, -7.2], "HSE06-D3(BJ)": [-11.5, -7.8, -7.0], "spread": [1.3, 1.5, 1.9]}}]}, "notes_on_the_results": {"doubts": ["D3's coefficients for Mo switch near these structures, by a step of about 0.13 eV for each such atom, so HSE06-D3(BJ)'s values are less sure."]}}, "on_the_layer_with_one_molecule_missing": {"doubts": ["Some of these results are doubtful; see the notes after them."], "the_layer_alone": {"room_above_the_roomiest_site_Å": 5.7, "gap_eV": {"r²SCAN+rVV10": 4.3, "HSE06-D3(BJ)": 5.3}, "band_edges_from_the_vacuum_eV": {"r²SCAN+rVV10": {"highest_filled": -5.47, "lowest_empty": -1.17}, "HSE06-D3(BJ)": {"highest_filled": -6.18, "lowest_empty": -0.87}}, "dipole_e_Å": 0.61}, "binding": {"origin": "It was proposed on the full layer, and DFT began from that layer's structures less the missing molecule, since the search here had found nothing as low.", "value": {"quantity": "adsorption energy of the whole precursor, which is negative where it binds", "eV": {"r²SCAN+rVV10": -1.54, "HSE06-D3(BJ)": -1.58, "optB88-vdW": -1.5, "rev-vdW-DF2": -1.25}, "agreement": "The slab's 4 methods with dispersion agree on the sign, and span 0.33 eV, or 21% of r²SCAN+rVV10's value."}, "held_by": "bonding of its Mo to the face's O, bonding of its O to the face's Hf and bonding of its Cl to the face's Hf", "shortest_distances_Å": {"its Mo to the face's O": 2.06, "its O to the face's Hf": 2.21}, "height_of_its_Mo_above_the_undisturbed_layer's_highest_heavy_atom_Å": -3.0, "bader_charge_of_the_bound_molecule_e": -0.25, "changes_among_the_surface's_own_bonds": "O51–Hf55 and Hf55–O97 parted"}, "reactions": [{"sort": "exchange of its Cl with the face's O–H", "equation": "O–H* + MoO₂Cl₂ → O–MoO₂Cl* + HCl"}, {"sort": "scission of its Mo–Cl bond", "equation": "MoO₂Cl₂ → MoO₂Cl* + Cl*"}, {"sort": "an attack across the Si–O bond that anchors the inhibitor", "equation": "O–[C₄H₁₂NSi]* + MoO₂Cl₂ → O–MoO₂Cl* + [C₄H₁₂NSi]Cl", "outcome": "DFT converged a saddle, which in the learned potential leads from the whole precursor to the products. On the way in between the inhibitors, the potential found no hump that lay above both its own top of the reaction and a level 1.1 eV under the gas.", "values": [{"quantity": "energy of the saddle, from the layer and the gas apart", "eV": {"r²SCAN+rVV10": 0.32, "HSE06-D3(BJ)": 0.39, "optB88-vdW": 0.41, "rev-vdW-DF2": 0.54}, "agreement": "The slab's 4 methods with dispersion agree on the sign, and span 0.22 eV, or 69% of r²SCAN+rVV10's value."}, {"quantity": "barrier, from the bound precursor to the saddle", "eV": {"r²SCAN+rVV10": 1.86, "HSE06-D3(BJ)": 1.97, "optB88-vdW": 1.91, "rev-vdW-DF2": 1.79}, "agreement": "The slab's 4 methods with dispersion span 0.18 eV, or 10% of r²SCAN+rVV10's value."}, {"quantity": "reaction energy with all the products on the surface, from the layer and the gas apart", "eV": {"r²SCAN+rVV10": -0.75, "HSE06-D3(BJ)": -0.95, "optB88-vdW": -0.72, "rev-vdW-DF2": -0.51}, "agreement": "The slab's 4 methods with dispersion agree on the sign, and span 0.44 eV, or 59% of r²SCAN+rVV10's value."}, {"quantity": "reaction energy with its last product in the gas, from the layer and the gas apart", "eV": {"r²SCAN+rVV10": 0.17, "HSE06-D3(BJ)": 0.17, "optB88-vdW": 0.35, "rev-vdW-DF2": 0.31}, "agreement": "The slab's 4 methods with dispersion agree on the sign, and span 0.18 eV, or 106% of r²SCAN+rVV10's value."}], "states": [{"state": "the reaction's top", "energy_eV": 0.32, "lengths_Å": {"Si105–Cl126": 2.3, "Mo123–O103": 1.92, "Si105–O103": 2.08, "Mo123–Cl126": 2.77}, "height_of_its_Mo_above_the_undisturbed_layer's_highest_heavy_atom_Å": -2.3, "bonded_neighbours_Å": {"O103": "Mo123 1.92, Si105 2.08, Hf55 2.12", "Si105": "N115 1.79, C106 1.87, C110 1.89, O103 2.08, Cl126 2.30", "Mo123": "O124 1.68, O125 1.74, O103 1.92, O94 2.25, Cl127 2.32, Cl126 2.77", "Cl126": "Si105 2.30, Mo123 2.77"}, "bader_charges_e": {"O103": -1.25, "Si105": 2.98, "Mo123": 2.63, "Cl126": -0.72}, "gap_eV": {"r²SCAN+rVV10": 2.38, "HSE06-D3(BJ)": 3.42}, "dipole_e_Å": 0.2}, {"state": "the products on the surface", "energy_eV": -0.75, "lengths_Å": {"Si105–Cl126": 2.09, "Mo123–O103": 1.8, "Si105–O103": 4.28, "Mo123–Cl126": 5.15}, "height_of_its_Mo_above_the_undisturbed_layer's_highest_heavy_atom_Å": -2.3, "bonded_neighbours_Å": {"O103": "Mo123 1.80, Hf55 2.12", "Si105": "N115 1.75, C106 1.85, C110 1.85, Cl126 2.09", "Mo123": "O124 1.69, O125 1.76, O103 1.80, O94 2.29, Cl127 2.31", "Cl126": "Si105 2.09"}, "bader_charges_e": {"O103": -1.07, "Si105": 3.01, "Mo123": 2.63, "Cl126": -0.8}, "gap_eV": {"r²SCAN+rVV10": 2.63, "HSE06-D3(BJ)": 3.66}, "dipole_e_Å": 0.36}, {"state": "the surface without what leaves", "energy_eV": 0.17, "lengths_Å": {"Mo123–O103": 1.8}, "height_of_its_Mo_above_the_undisturbed_layer's_highest_heavy_atom_Å": -2.3, "bonded_neighbours_Å": {"O103": "Mo123 1.80, Hf55 2.12", "Mo123": "O124 1.68, O125 1.76, O103 1.80, O94 2.31, Cl127 2.31"}, "bader_charges_e": {"O103": -1.08, "Mo123": 2.63}, "gap_eV": {"r²SCAN+rVV10": 2.7, "HSE06-D3(BJ)": 3.72}, "dipole_e_Å": -0.08}]}], "not_searched": ["The clean face's reaction O–H* + MoO₂Cl₂ → O–MoOCl₂(OH)* wasn't searched here."], "rates": {"celsius": [250, 400, 550], "gas_pressure_Pa": 10, "log10_collisions_with_a_site_per_second": [4.2, 4.2, 4.1], "the_whole_molecule": {"vibrations": "estimated", "entropy_of_adsorption_J_per_mol_K_at_400_C_and_1_bar": -209, "desorption": {"log10_prefactor_per_second_at_400_C": 18.8, "arrhenius_activation_energy_eV_at_400_C": {"r²SCAN+rVV10": 1.53, "rev-vdW-DF2": 1.24, "optB88-vdW": 1.5, "HSE06-D3(BJ)": 1.57}, "log10_rate_constant_per_second": {"r²SCAN+rVV10": [4.1, 7.4, 9.5], "rev-vdW-DF2": [6.8, 9.5, 11.2], "optB88-vdW": [4.4, 7.7, 9.7], "HSE06-D3(BJ)": [3.7, 7.1, 9.2], "spread": [3.1, 2.4, 2.0]}}, "log10_share_of_sites_taken_if_it_did_not_react": {"r²SCAN+rVV10": [-0.3, -3.3, -5.4], "rev-vdW-DF2": [-2.6, -5.4, -7.1], "optB88-vdW": [-0.4, -3.5, -5.6], "HSE06-D3(BJ)": [-0.1, -2.9, -5.1], "spread": [2.5, 2.5, 2.0]}}, "reactions": [{"equation": "O–H* + MoO₂Cl₂ → O–MoO₂Cl* + HCl"}, {"equation": "MoO₂Cl₂ → MoO₂Cl* + Cl*"}, {"equation": "O–[C₄H₁₂NSi]* + MoO₂Cl₂ → O–MoO₂Cl* + [C₄H₁₂NSi]Cl, where the inhibitor's group is in square brackets", "vibrations": "estimated", "over_its_transition_state_from_the_bound_molecule": {"log10_prefactor_per_second_at_400_C": 13.2, "log10_rate_constant_per_second": {"r²SCAN+rVV10": [-5.2, -1.1, 1.5], "rev-vdW-DF2": [-4.6, -0.6, 1.9], "optB88-vdW": [-5.8, -1.5, 1.2], "HSE06-D3(BJ)": [-6.3, -2.0, 0.8], "spread": [1.7, 1.4, 1.1]}}, "log10_rate_per_site_per_second_if_it_were_the_only_reaction": {"r²SCAN+rVV10": [-5.5, -4.4, -3.9], "rev-vdW-DF2": [-7.2, -6.0, -5.2], "optB88-vdW": [-6.2, -5.0, -4.4], "HSE06-D3(BJ)": [-6.4, -4.9, -4.3], "spread": [1.7, 1.6, 1.3]}}]}, "notes_on_the_results": {"doubts": ["D3's coefficients for Mo switch near these structures, by a step of about 0.12 eV for each such atom, so HSE06-D3(BJ)'s values are less sure."]}}, "run_times": ["annealing of the layer with the learned potential PET-MAD and D3(BJ), 2 runs (122 to 139 atoms): 236 to 352 s each on 16 vCPUs (AMD EPYC).", "search for the precursor's poses on the layer with the learned potential PET-MAD and D3(BJ), 2 runs (127 to 144 atoms): 561 to 864 s each on 16 vCPUs (AMD EPYC).", "search for the precursor's reaction in the layer with the learned potential PET-MAD and D3(BJ), 6 runs (127 to 144 atoms): 1,914 to 3,056 s each on 16 vCPUs (AMD EPYC, Intel Xeon).", "r²SCAN+rVV10 relaxation of a molecule in the DFT code, with the learned potential PET-MAD choosing the steps, 3 runs (2 to 19 atoms): 15 to 76 s each on 8 vCPUs (AMD EPYC, Intel Xeon).", "r²SCAN+rVV10 single point of a molecule in the DFT code, with a search for lower electronic states, 3 runs (2 to 19 atoms): 16 to 99 s each on 8 vCPUs (AMD EPYC, Intel Xeon).", "r²SCAN+rVV10 relaxation, with the learned potential PET-MAD choosing the steps, 24 runs (108 to 144 atoms): 28 to 1,789 s each on 16 vCPUs (AMD EPYC, Intel Xeon).", "anneals by molecular dynamics, and relaxations with a learned potential, and not DFT, 12 runs (127 to 144 atoms): 55 to 189 s each on one shared H100.", "r²SCAN+rVV10 single point, with a search for lower electronic states, 21 runs (108 to 144 atoms): 103 to 1,023 s each on 16 vCPUs (AMD EPYC, Intel Xeon).", "r²SCAN+rVV10 search for a saddle in the DFT code, with the learned potential PET-MAD choosing the steps, 6 runs (127 to 144 atoms): 390 to 4,258 s each on 16 vCPUs (AMD EPYC, Intel Xeon).", "r²SCAN+rVV10 held relaxation, with the learned potential PET-MAD choosing the steps, 4 runs (127 to 144 atoms): 53 to 218 s each on 16 vCPUs (AMD EPYC, Intel Xeon).", "rev-vdW-DF2 single point, with a search for lower electronic states, 3 runs (122 to 139 atoms): 55 to 83 s each on 16 vCPUs (AMD EPYC, Intel Xeon).", "optB88-vdW single point, with a search for lower electronic states, 3 runs (122 to 139 atoms): 61 to 187 s each on 16 vCPUs (AMD EPYC, Intel Xeon).", "HSE06-D3(BJ) single point, with a search for lower electronic states, 2 runs (122 to 139 atoms): 23 to 28 s each on one H100.", "rev-vdW-DF2 single point of a molecule in the DFT code, with a search for lower electronic states, 3 runs (2 to 19 atoms): 15 to 66 s each on 8 vCPUs (AMD EPYC, Intel Xeon).", "optB88-vdW single point of a molecule in the DFT code, with a search for lower electronic states, 3 runs (2 to 19 atoms): 11 to 105 s each on 8 vCPUs (AMD EPYC, Intel Xeon).", "HSE06-D3(BJ) single point of a molecule in the DFT code, with a search for lower electronic states, 2 runs (2 to 5 atoms): 14 to 23 s each on 8 vCPUs (AMD EPYC).", "rev-vdW-DF2 single points on 8 structures in the DFT code, with a search for lower electronic states (144 atoms): 559 s on 16 vCPUs (AMD EPYC).", "optB88-vdW single points on 8 structures in the DFT code, with a search for lower electronic states (144 atoms): 565 s on 16 vCPUs (AMD EPYC).", "HSE06-D3(BJ) single points on 8 structures in the DFT code, with a search for lower electronic states (144 atoms): 195 s on one H100.", "HSE06-D3(BJ) single point of a molecule in the DFT code, with a search for lower electronic states (19 atoms): 15 s on one H100.", "rev-vdW-DF2 single points on 10 structures in the DFT code, with a search for lower electronic states (127 atoms): 551 s on 16 vCPUs (AMD EPYC).", "optB88-vdW single points on 10 structures in the DFT code, with a search for lower electronic states (127 atoms): 3,170 s on 16 vCPUs (Intel Xeon).", "HSE06-D3(BJ) single points on 10 structures in the DFT code, with a search for lower electronic states (127 atoms): 236 s on one H100.", "HSE06-D3(BJ) single point, with a search for lower electronic states (127 atoms): 1,560 s on 16 vCPUs (Intel Xeon)."]}